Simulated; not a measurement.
{"formula": "SrScInCl6", "space_group": "P-31c", "property": "effective masses", "method": {"name": "r²SCAN+rVV10 without spin–orbit coupling or phonons, as the bare bands' conductivity masses, averaged over each edge's carriers at 300 K", "program": "The DFT code and BoltzTraP2 26.3.1"}, "notes": ["A carrier's mass is the harmonic mean over directions.", "The distance to the next band is the least at one k-point, among the states within 0.1 eV of the edge.", "The remaining notes are on the crystal's structure and ground state.", "The gap of a halide in r²SCAN+rVV10 is typically 25 to 35% too narrow, by our tests."], "caution": "Some of these results are doubtful; see the notes after them.", "values": {"electron_mass_mₑ": 3.0, "electron_masses_by_direction_mₑ": {"in the ab plane": 3.6, "along c": 2.3}, "electron_density_of_states_mass_mₑ": 4.9, "effective_density_of_conduction_states_at_300_K_per_cm3": 2.7e+20, "conduction_bottom_at": "M", "distance_to_the_next_conduction_band_eV": 0.03, "hole_mass_mₑ": 0.95, "hole_masses_by_direction_mₑ": {"in the ab plane": 0.94, "along c": 0.95}, "hole_density_of_states_mass_mₑ": 0.9, "effective_density_of_valence_states_at_300_K_per_cm3": 2.1e+19, "valence_top_at": "Γ", "distance_to_the_next_valence_band_eV": 0.36}, "structure": {"cell": {"a": 7.141, "c": 12.386}, "sites": [["Sr", "2c", "1/3", "2/3", 0.25], ["Sc", "2d", "2/3", "1/3", 0.25], ["In", "2b", 0, 0, 0], ["Cl", "12i", 0.0406, 0.3907, 0.6329]], "relaxed_in": "r²SCAN+rVV10", "starting_structure": "a calculated one from the Alexandria database"}, "ground_state": {"method": "r²SCAN+rVV10", "program": "dft", "energy_above_hull_meV_per_atom": 48, "magnetic_order": "none"}, "notes_on_the_results": {"on_the_method": {"known_error": "We have no test on bands as narrow as its electrons', whose masses depend strongly on the functional, and whose real carriers often hop as small polarons, while in our tests the holes' masses of nine semiconductors were 13% off HSE06's."}}, "run_times": {"this_property": ["r²SCAN+rVV10 single point with band energies, 6 runs (18 atoms, 32 k-points): from 8 s (bands at 12 k-points) to 54 s (bands at 320 k-points) on 16 vCPUs (Intel Xeon), summing to 3.1 min.", "BoltzTraP2, band interpolation and Boltzmann transport (18 atoms, 8 bands, 195 irreducible k-points): 17 s on 4 vCPUs (AMD EPYC).", "Together these used 50 vCPU-minutes."]}}